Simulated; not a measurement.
{"material": "MoGe2", "space_group": "I4/mmm (139)", "method": "Plane-wave PAW DFT in our DFT code, on a perfect, fully ordered crystal, which may really be disordered, or stable only at another pressure or temperature. The main method, r²SCAN, relaxed it at 0 K within its space group, and searched its primitive cell for a lower electronic or magnetic state. Its Fermi surface is in r²SCAN, PBEsol, LAK (the meta-GGA of Lebeda, Aschebrock and Kümmel), HSE06 and r²SCAN with spin–orbit coupling, all from that structure and any moments, with no further search. Spin–orbit coupling is left out unless it's named. The interpolated bands were cut into sheets at a row of energies, for a thermal mean at 295 K, and Chambers's formula was summed over the electrons' semiclassical orbits on them, without magnetic breakdown. Except in any section on phonons, the scattering isn't calculated. Every state is assumed to have either the same mean free path λ or the same relaxation time, whose size then cancels from the weak-field Hall coefficient.", "definitions": "The Hall tensor R is that of E = (R B) × J, and is negative for electrons. Its mean is a third of its trace. The Hall density is 1/|eR|, from that mean, and counts the carriers only for a single round pocket. ρλ is the resistivity times an equal path, and its mean is that of the mean conductivity. The Hall mobility is the size of the mean R over the mean resistivity, so in an anisotropic metal it mixes directions. It's left out where the anisotropy is extreme, or puts it above the mobility for every choice of axes. The ballistic conductance is per area of the named plane. x lies along a, y in the plane of a and b, and z at right angles to both.", "tests": "Our tests, as shares of a Hall tensor's largest component (or of 0.5e-10 m³/C, if that is more), for assumed scattering: in the main method, finer meshes and sheets moved about 4,000 metals' tensors at 0 K by a median 0.3%, about one in 100 by over 10%, and the worst by 56%. Our own sum over the triangles stands in for the orbits where the usual sheets failed, where ρλ differs over tenfold between directions, or where the tensors at 0 and 295 K lie very far apart. In PBEsol, VASP with BoltzTraP2 repeated 131 cells of up to 8 atoms within a median 2.5% for equal paths and 5% for equal times, though a tenth were over about 20% off, and the worst 73%. The finer settings moved the mean transverse magnetoresistance at 100 T nm by a median 0.3% of itself and up to 20%, where it's over 0.001%. HSE06's k-mesh is twice as coarse as the others', and neither it nor the phonons' meshes were tested.", "lab_check": "Our Hall coefficients missed their lab check, which was fixed beforehand for equal paths. In 15 nonmagnetic compounds at room temperature, two of them silicides and none an aluminide, the main method's differed from the measured ones by a median 59%, with one sign wrong, and 5 of 14 elements' signs were wrong too. For equal times the compounds' differed by 57%, with no sign wrong. With the phonons' own scattering they differed by 39%, with no sign wrong, in the 14 that gave a value. Most of the measurements are of films or were read off figures, and three doubtful ones were left out. Other studies of three of our worst misses, which we looked for only afterwards, differ from those used by up to tenfold and lie nearer to ours, so these figures may overstate our errors up to twofold.", "series": ["The Ge–Mo system: Hall coefficients"], "doubts": ["Some of these results are doubtful; see the notes after them."], "with_the_phonons'_scattering": {"method": "The linearised Boltzmann equation was solved at 295 K, at each functional's own 0 K lattice and without spin–orbit coupling, with harmonic phonons and their couplings from density-functional perturbation theory. It leaves out thermal expansion, anharmonicity, defects and all other scattering. The mean free path is ρλ over the resistivity, averaged over three axes.", "by_method": {"r²SCAN": {"Hall_coefficient_1e-10_m3_C": {"field along a": -7.62, "field along c": 57.3, "mean": 14.0}, "resistivity_uohm_cm": {"along a": 33.5, "along c": 19.9, "mean": 27.3}, "mean_free_path_nm": 20.2, "Hall_mobility_cm2_V_s": 51.0, "cell_lengths_A": [3.318, 3.318, 8.193]}, "PBEsol": {"Hall_coefficient_1e-10_m3_C": {"field along a": -6.25, "field along c": 32.3, "mean": 6.59}, "resistivity_uohm_cm": {"along a": 46.9, "along c": 20.1, "mean": 32.5}, "mean_free_path_nm": 10.6, "Hall_mobility_cm2_V_s": 20.0, "cell_lengths_A": [3.297, 3.297, 8.19]}, "RPBE": {"Hall_coefficient_1e-10_m3_C": {"field along a": -6.98, "field along c": 31.6, "mean": 5.88}, "resistivity_uohm_cm": {"along a": 59.1, "along c": 23.6, "mean": 39.4}, "mean_free_path_nm": 8.8, "Hall_mobility_cm2_V_s": 15.0, "cell_lengths_A": [3.356, 3.356, 8.34]}}, "the_resistivity's_lab_check": "This method missed its lab check. At room temperature the main method differed from the measured phonon-limited resistivities of 10 compounds by a factor of 1.6 on average (7 too low). Studies of one compound can differ by 70%. It differed from 16 less certain values, most of which include defects' resistance, by a factor of 1.9 on average (15 too low)."}, "Hall_coefficient_at_295_K_for_assumed_scattering_1e-10_m3_C": {"r²SCAN": {"equal_mean_free_paths": {"field along a": -23.8, "field along c": 41.2, "mean": -2.12}, "equal_relaxation_times": {"field along a": -7.38, "field along c": 56.2, "mean": 13.8}}, "PBEsol": {"equal_mean_free_paths": {"field along a": -17.3, "field along c": 26.0, "mean": -2.83}, "equal_relaxation_times": {"field along a": -4.13, "field along c": 40.6, "mean": 10.8}}, "LAK": {"equal_mean_free_paths": {"field along a": -20.9, "field along c": 58.9, "mean": 5.73}, "equal_relaxation_times": {"field along a": -11.5, "field along c": 68.2, "mean": 15.1}}, "HSE06": {"equal_mean_free_paths": {"field along a": -26.3, "field along c": 77.1, "mean": 8.2}, "equal_relaxation_times": {"field along a": -11.6, "field along c": 91.8, "mean": 22.9}}, "r²SCAN with spin–orbit coupling": {"equal_mean_free_paths": {"field along a": -24.0, "field along c": 41.5, "mean": -2.2}, "equal_relaxation_times": {"field along a": -7.38, "field along c": 56.8, "mean": 14.0}}}, "its_mean_for_equal_paths": {"sign": "The methods disagree on its sign.", "range_across_methods_1e-10_m3_C": 11.0, "as_percent_of_their_mean_size": 260.0, "equal_times_give_the_opposite_sign_in": ["r²SCAN", "PBEsol", "r²SCAN with spin–orbit coupling"]}, "from_that_mean": {"HSE06": {"sign": "as of holes", "Hall_density_1e22_per_cm3": 0.761, "Hall_density_per_atom": 0.114, "Hall_mobility_for_each_nm_of_path_cm2_V_s": 0.98}}, "by_band_in_r²SCAN_for_equal_paths": {"about": "The bands near the Fermi level, upwards in energy, but for those with next to no part. Two that a screw axis sticks together on a face of the zone count as one.", "bands": [{"percent_of_the_conductivity": 44.8, "part_of_the_mean_Hall_coefficient_1e-10_m3_C": 19.2}, {"percent_of_the_conductivity": 55.2, "part_of_the_mean_Hall_coefficient_1e-10_m3_C": -21.3}]}, "magnetoresistance": {"about": "The rise of the resistivity in a field, in % and to no finer than 0.001, for equal paths. It depends only on the field times the path. A mean is over fields and currents along x, y and z. These values have no lab check.", "transverse_mean": {"r²SCAN": {"100 T nm": 0.9, "1000 T nm": 39.0}, "PBEsol": {"100 T nm": 1.2, "1000 T nm": 40.0}, "LAK": {"100 T nm": 0.54, "1000 T nm": 34.0}, "HSE06": {"100 T nm": 0.64, "1000 T nm": 39.0}, "r²SCAN with spin–orbit coupling": {"100 T nm": 0.91, "1000 T nm": 40.0}}, "longitudinal_mean": {"r²SCAN": {"100 T nm": 0.1, "1000 T nm": 1.1}, "PBEsol": {"100 T nm": 0.41, "1000 T nm": 5.5}, "LAK": {"100 T nm": 0.01, "1000 T nm": 0.25}, "HSE06": {"100 T nm": 0.011, "1000 T nm": 0.22}, "r²SCAN with spin–orbit coupling": {"100 T nm": 0.11, "1000 T nm": 1.2}}, "in_r²SCAN_at_100_T_nm": {"field along x": {"current along x": 0.12, "current along y": 0.69, "current along z": 1.5}, "field along y": {"current along x": 0.69, "current along y": 0.12, "current along z": 1.5}, "field along z": {"current along x": 0.51, "current along y": 0.51, "current along z": 0.061}}}, "Fermi_surface": {"r²SCAN": {"rho_lambda_1e-16_ohm_m2": {"along a": 65.0, "along c": 43.6, "mean": 55.9}, "mean_speed_1e5_m_s": 5.45, "ballistic_conductance_1e15_S_m2": {"(001)": 0.136, "(100)": 0.113, "(110)": 0.114, "(101)": 0.13, "(111)": 0.124}}, "PBEsol": {"rho_lambda_1e-16_ohm_m2": {"along a": 51.5, "along c": 25.2, "mean": 38.2}, "mean_speed_1e5_m_s": 4.79, "ballistic_conductance_1e15_S_m2": {"(001)": 0.23, "(100)": 0.154, "(110)": 0.15, "(101)": 0.183, "(111)": 0.169}}, "LAK": {"rho_lambda_1e-16_ohm_m2": {"along a": 75.8, "along c": 68.3, "mean": 73.1}, "mean_speed_1e5_m_s": 5.8, "ballistic_conductance_1e15_S_m2": {"(001)": 0.0902, "(100)": 0.0914, "(110)": 0.0959, "(101)": 0.103, "(111)": 0.1}}, "HSE06": {"rho_lambda_1e-16_ohm_m2": {"along a": 85.6, "along c": 79.9, "mean": 83.6}, "mean_speed_1e5_m_s": 6.07, "ballistic_conductance_1e15_S_m2": {"(001)": 0.077, "(100)": 0.0819, "(110)": 0.0843, "(101)": 0.0902, "(111)": 0.0883}}, "r²SCAN with spin–orbit coupling": {"rho_lambda_1e-16_ohm_m2": {"along a": 66.0, "along c": 43.4, "mean": 56.2}, "mean_speed_1e5_m_s": 5.38, "ballistic_conductance_1e15_S_m2": {"(001)": 0.136, "(100)": 0.111, "(110)": 0.113, "(101)": 0.129, "(111)": 0.123}}}, "at_0_K": {"Hall_coefficient_1e-10_m3_C": {"r²SCAN": {"equal_mean_free_paths": {"field along a": -24.8, "field along c": 42.2, "mean": -2.46}, "equal_relaxation_times": {"field along a": -8.02, "field along c": 57.3, "mean": 13.8}}, "LAK": {"equal_mean_free_paths": {"field along a": -20.5, "field along c": 59.3, "mean": 6.09}, "equal_relaxation_times": {"field along a": -11.4, "field along c": 68.9, "mean": 15.3}}, "HSE06": {"equal_mean_free_paths": {"field along a": -25.1, "field along c": 78.0, "mean": 9.23}, "equal_relaxation_times": {"field along a": -11.5, "field along c": 92.9, "mean": 23.3}}, "r²SCAN with spin–orbit coupling": {"equal_mean_free_paths": {"field along a": -25.1, "field along c": 42.5, "mean": -2.59}, "equal_relaxation_times": {"field along a": -8.05, "field along c": 58.0, "mean": 14.0}}}, "largest_change_of_a_component_with_finer_meshes_and_sheets_in_r²SCAN": {"equal_mean_free_paths": {"1e-10_m3_C": 0.056, "percent_of_the_largest_component": 0.1}, "equal_relaxation_times": {"1e-10_m3_C": 0.077, "percent_of_the_largest_component": 0.1}}}, "copper_calculated_likewise": {"Hall_coefficient_at_295_K_1e-10_m3_C": {"with_the_phonons'_scattering": {"r²SCAN": -0.399, "PBEsol": -0.389, "RPBE": -0.477}, "equal_mean_free_paths": {"r²SCAN": -0.357, "PBEsol": -0.358, "LAK": -0.35, "HSE06": -0.375}, "equal_relaxation_times": {"r²SCAN": -0.452, "PBEsol": -0.453, "LAK": -0.444, "HSE06": -0.472}}, "transverse_magnetoresistance_at_100_T_nm_percent": {"r²SCAN": 0.027, "PBEsol": 0.027, "LAK": 0.027, "HSE06": 0.028}}, "structure_in_r²SCAN": {"conventional_cell": {"lengths_A": [3.3184, 3.3184, 8.1927], "angles_deg": [90.0, 90.0, 90.0]}, "primitive_vectors_A": [[-1.6592, 1.6592, 4.0963], [1.6592, -1.6592, 4.0963], [1.6592, 1.6592, -4.0963]], "fractional_sites": [["Mo", 0.0, 0.0, 0.0], ["Ge", 0.3383, 0.3383, 0.0], ["Ge", 0.6617, 0.6617, 0.0]]}, "notes_on_the_results": {"doubts": ["The mean Hall coefficient's sign depends on the scattering: r²SCAN's for equal paths is the opposite of that for equal times and the phonons' own scattering in r²SCAN, PBEsol and RPBE, and so may be wrong.", "In r²SCAN its bands' parts of the mean Hall coefficient for equal paths nearly cancel, so unequal scattering could change even its sign."]}, "run_times": ["r²SCAN relaxation of the crystal, with a search for lower electronic states, in our DFT code (3 atoms): 256 s on 32 vCPUs (Intel Xeon).", "r²SCAN Fermi sheets at 295 K, with their orbits in a magnetic field, in our DFT code (3 atoms): 18 s on 16 vCPUs (AMD EPYC).", "r²SCAN Fermi sheets at 0 K, with their orbits in a magnetic field, in our DFT code, 2 runs (3 atoms): 8 to 44 s each on 16 vCPUs (AMD EPYC, AMD EPYC 9755).", "PBEsol Fermi sheets at 295 K, with their orbits in a magnetic field, in our DFT code (3 atoms): 20 s on 16 vCPUs (AMD EPYC).", "LAK Fermi sheets at 295 K, with their orbits in a magnetic field, in our DFT code (3 atoms): 12 s on 16 vCPUs (AMD EPYC 9R45).", "LAK Fermi sheets at 0 K, with their orbits in a magnetic field, in our DFT code (3 atoms): 27 s on 16 vCPUs (Intel Xeon).", "HSE06 Fermi sheets at 295 K, with their orbits in a magnetic field, in our DFT code (3 atoms): 26 s on 16 vCPUs (AMD EPYC 9R45).", "HSE06 Fermi sheets at 0 K, with their orbits in a magnetic field, in our DFT code (3 atoms): 24 s on 16 vCPUs (AMD EPYC).", "r²SCAN with spin–orbit coupling Fermi sheets at 295 K, with their orbits in a magnetic field, in our DFT code (3 atoms): 46 s on 16 vCPUs (AMD EPYC).", "r²SCAN with spin–orbit coupling Fermi sheets at 0 K, with their orbits in a magnetic field, in our DFT code (3 atoms): 20 s on 16 vCPUs (AMD EPYC).", "r²SCAN phonons and their Hall coefficient, in our DFT code (3 atoms): 1,044 s on 32 vCPUs (AMD EPYC).", "PBEsol relaxation of the crystal, with a search for lower electronic states, in our DFT code (3 atoms): 88 s on 32 vCPUs (AMD EPYC).", "PBEsol phonons and their Hall coefficient, in our DFT code (3 atoms): 785 s on 32 vCPUs (AMD EPYC).", "RPBE relaxation of the crystal, with a search for lower electronic states, in our DFT code (3 atoms): 235 s on 32 vCPUs (Intel Xeon).", "RPBE phonons and their Hall coefficient, in our DFT code (3 atoms): 635 s on 32 vCPUs (AMD EPYC)."]}